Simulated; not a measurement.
{"formula": "SrMgCl4", "space_group": "I4_1/a", "property": "spin–orbit splittings at the band edges", "method": {"name": "r²SCAN with spin–orbit coupling", "program": "dft", "known_error": "In our tests on 11 semiconductors with no atom heavier than tellurium, r²SCAN's split-off energies were typically 5% under the measured ones (in Carrier and Wei, arXiv:cond-mat/0403409), while its gaps are usually too narrow, and its spin splittings have had only one test against measurement (Sakano et al., arXiv:1205.3005)."}, "notes": ["The bands, and so the gap, were made self-consistent with spin–orbit coupling, with no atom moved.", "The crystal has an inversion, which with time reversal keeps every level twofold, so no band's spins are split.", "The remaining notes are on the crystal's structure and ground state.", "The gap of a halide in r²SCAN+rVV10 is typically 25 to 35% too narrow, by our tests."], "structure": {"origin_choice": 2, "cell": {"a": 6.585, "c": 14.195}, "sites": [["Sr", "4a", 0, 0.25, 0.125], ["Mg", "4b", 0, 0.25, 0.625], ["Cl", "16f", 0.1656, 0.0102, 0.2904]], "relaxed_in": "r²SCAN+rVV10", "starting_structure": "a calculated one, made by putting other elements into a structure from the Materials Project or the Crystallography Open Database and relaxing it with the learned potential PET-OMat"}, "values": {"r²SCAN_gap_without_the_coupling_eV": 6.09, "r²SCAN_gap_with_the_coupling_eV": 6.08, "valence_top_at": "Γ", "conduction_bottom_at": "Γ", "valence_spin_splitting_meV": 0, "valence_spin_splitting_coefficient_α_eV_Å": 0, "conduction_spin_splitting_meV": 0, "conduction_spin_splitting_coefficient_α_eV_Å": 0}, "ground_state": {"method": "r²SCAN+rVV10", "program": "dft", "energy_above_hull_meV_per_atom": 32, "magnetic_order": "none"}, "notes_on_the_results": {"notes": ["Without the coupling, neither edge is a threefold level that lies clear of the other bands, so no split-off energy is given."]}, "run_times": {"this_property": ["r²SCAN single point, 2 runs (12 atoms): 6 s (32 k-points) and 10 s (128 k-points) on 4 vCPUs (Intel Xeon).", "r²SCAN single point with band energies, 2 runs (12 atoms, 32 k-points): 7 s (bands at 6 k-points) and 16 s (bands at 49 k-points) on 4 vCPUs (Intel Xeon).", "r²SCAN+SOC single point with band energies (12 atoms, 32 k-points, with a search for the band edges over many further k-points): 8 s on 16 vCPUs (Intel Xeon).", "Together these used 4.7 vCPU-minutes."]}}